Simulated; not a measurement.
{"series": "Selective deposition: Hf(NMe₂)₄ [tetrakis(dimethylamido)hafnium], after AcOH [acetic acid], on two surfaces. The first is each member in turn, and the second is amorphous HfO₂ with 6.7 OH per nm²", "what_changes": "the first surface", "about": "These values are gathered from the members' own records, and the series may have further members that aren't given here. A pair of members is compared in the methods that have both. The methods disagree on it if two put it in opposite orders, each by more than any stated margin, and it's otherwise too close to tell if one is within that margin. Signs are counted likewise. A percentage is null where the mean size is within the margin. Agreement between methods doesn't show that they're right.", "quantities": [{"quantity": "the inhibitor's binding energy on the first clean surface less that on the second, in eV, which is negative where the first binds it more strongly", "methods_and_checks": ["Plane-wave PAW DFT, on periodic slabs. Learned potentials quenched any glass and proposed the poses and paths, and r²SCAN+rVV10 refined the lowest, so it gives the structures, bond lengths and charges. The other functionals' energies are single points on those structures, with hybrids only where the slab has a gap. A lower pose or path may exist, and only a few sorts of first reaction were searched. This method's transition states missed our check against measurements: r²SCAN+rVV10 put 18 of 19, mostly of small molecules on silicon and metals, lower against the gas than experiments do, and was off by 0.38 eV on average (76% of their mean size, or 3.7 decades in a rate at 250 °C), and rev-vdW-DF2 by 0.30 eV (59%). A second check judged r²SCAN+rVV10's mean errors by pass marks that we fixed beforehand. Its measurements are mostly of small molecules, and its desorptions mostly of weakly bound ones, near 200 K. The 55 free-energy barriers to desorption from metals were 22% off, mostly too high, which passes, but is no better than guessing one value for all (rev-vdW-DF2 was 30% off, mostly too low, and misses). Without Au and Ag r²SCAN+rVV10's error is 32%, which would miss. The 31 on bare oxides and graphite were 18% off, which passes (rev-vdW-DF2 was 29% off, and misses). The 20 prefactors of desorption were 1.5 decades off, mostly too high, which only just passes, but is no better than guessing one value for all. The 16 free-energy barriers to a first reaction on metals were 26% off, mostly too low, which misses (rev-vdW-DF2 was 26% off, mostly too low, and misses). The 14 free-energy barriers to a layer's decomposition on metals were 51% off, mostly too high, which misses, and is no better than guessing one value for all (rev-vdW-DF2 was 50% off, and misses). The worst was four times too high, in a perfect layer that left its fragments no free site, and 3 more layers gave no value. The 10 chances that a precursor reacts at a collision were 4.2 decades off, too high in 8, which misses, and is no better than guessing one value for all (rev-vdW-DF2 was 4.0 decades off, too high in 8, and misses). About half of those references are our estimates from the dose that saturates a face, whereas the calculation is for its best site. The 12 chances that H₂ or CH₄ reacts at a collision with a metal were 1.6 decades off, too high in 12, which passes (rev-vdW-DF2 was 1.0 decades off, too high in 10, and passes). The 43 full layers' densities were 27% off, which misses. On metals the outcome was right for 42 of 43 molecules that react on heating, and 18 of 27 that leave whole, which misses. Another 5 of its slowest cases hadn't ended. No rate was checked for a precursor of Mo, Ru or Hf, on a native oxide, or for any precursor on a layer. These are calculated steps on ideal slabs, and no forecast of whether or where a film grows, even where the methods agree. A rule that we built on such steps called 22 of 50 published cases of selective deposition rightly (44%), where always saying “no selectivity” gets 25."], "members": [{"member": "Cu₂O(100) with 5.6 bridging OH per nm² (a model of copper's native oxide)", "r²SCAN+rVV10": 0.39, "rev-vdW-DF2": 0.35, "optB88-vdW": 0.39, "HSE06-D3(BJ)": 0.42}, {"member": "TiN(111), with a full layer of O in the places of the next N, and H on one O in three", "note": "Our oxidised TiN ends in a closed, ordered layer, in which each O is bonded to three Ti, with no terminal OH or open Ti. In r²SCAN+rVV10 at 250 °C, eight inhibitors reacted 3 to 26 decades more slowly on it than on our amorphous TiO₂, so a real, disordered oxide on TiN may be far more reactive.", "r²SCAN+rVV10": 0.36, "rev-vdW-DF2": 0.25, "optB88-vdW": 0.32}, {"member": "a disordered RuO₂ layer on Ru(0001), with 3.8 OH per nm² (a model of ruthenium's native oxide)", "r²SCAN+rVV10": -0.18, "rev-vdW-DF2": -0.09, "optB88-vdW": -0.07}, {"member": "amorphous MoO₃ with 4.1 OH per nm² (a model of molybdenum's native oxide)", "note": "Its binding on oxidised Mo has these doubts. D3's coefficients for Mo switch near these structures, by a step of about 0.17 eV for each such atom, so HSE06-D3(BJ)'s values are less sure.", "r²SCAN+rVV10": 0.17, "rev-vdW-DF2": 0.1, "optB88-vdW": 0.14, "HSE06-D3(BJ)": 0.38, "ωB97M-V": 0.32}, {"member": "amorphous WO₃ with 4.1 OH per nm² (a model of tungsten's native oxide)", "note": "Its binding on oxidised W has these doubts. D3's coefficients for W switch near these structures, by a step of about 0.13 eV for each such atom, so HSE06-D3(BJ)'s values are less sure.", "r²SCAN+rVV10": 0.19, "rev-vdW-DF2": 0.1, "optB88-vdW": 0.1, "HSE06-D3(BJ)": 0.33, "ωB97M-V": 0.24}, {"member": "bare C54-TiSi₂(001)", "note": "Its binding on TiSi₂(001) has these doubts. The face has rearranged under the bound molecule, in that 3 of its Si–Si bonds parted. The binding includes that, and no barrier to it was searched for.", "r²SCAN+rVV10": -0.91, "rev-vdW-DF2": -0.92, "optB88-vdW": -0.81}, {"member": "bare Co(0001)", "r²SCAN+rVV10": 0.46, "rev-vdW-DF2": 0.42, "optB88-vdW": 0.52}, {"member": "bare Mo(110)", "note": "Its binding on Mo(110) has these doubts. The bound molecule has a bond far longer than in the gas (C–O, by 20%), so it's only loosely called whole.", "r²SCAN+rVV10": -0.62, "rev-vdW-DF2": -0.55, "optB88-vdW": -0.43}, {"member": "bare Pt(111)", "note": "Its binding on Pt(111) has these doubts. The program warned of the electronic state or energy of the bound molecule (unconfirmed nonmagnetic state).", "r²SCAN+rVV10": 0.46, "rev-vdW-DF2": 0.49, "optB88-vdW": 0.6}, {"member": "bare Ru(0001)", "r²SCAN+rVV10": 0.22, "rev-vdW-DF2": 0.22, "optB88-vdW": 0.34}, {"member": "bare TiN(100)", "note": "Its binding on TiN(100) has these doubts. The program warned of the electronic state or energy of the bound molecule (density in vacuum).", "r²SCAN+rVV10": 0.12, "rev-vdW-DF2": 0.1, "optB88-vdW": 0.17}, {"member": "bare W(110)", "note": "Its binding on W(110) has these doubts. The bound molecule has a bond far longer than in the gas (C–O, by 21%), so it's only loosely called whole.", "r²SCAN+rVV10": -0.79, "rev-vdW-DF2": -0.68, "optB88-vdW": -0.54}, {"member": "bare cubic TaN(100), distorted", "note": "Its binding on TaN(100) has these doubts. The single point of the bound molecule has a force of 0.14 eV/Å, where the run that made its structure had 0.02. That run had no spin, and the single point has moments. Our TaN(100) has only three planes, which may be too few. ", "r²SCAN+rVV10": -0.47, "rev-vdW-DF2": -0.32, "optB88-vdW": -0.33}, {"member": "wurtzite CoO(0001) with 5.7 bridging OH per nm² (a model of cobalt's native oxide)", "note": "On the cobalt oxide, rev-vdW-DF2 and optB88-vdW nearly close the slab's gap (to 0.1 and 0.2 eV, against 0.9 in r²SCAN+rVV10 and 2.6 in HSE06-D3(BJ)), so their values there deserve less trust. For two layers' loss by heat they put the products 0.4 to 1.1 eV (18 to 36%) below r²SCAN+rVV10's, where HSE06-D3(BJ) put them 0.3 eV above.", "r²SCAN+rVV10": 0.5, "rev-vdW-DF2": 0.47, "optB88-vdW": 0.51, "HSE06-D3(BJ)": 0.51}], "agreement": {"margin": 0.05, "all methods": {"on_each_member's_sign": {"agree": 14, "disagree": 0}, "on_each_pair's_order": {"agree": 79, "disagree": 1, "too_close_to_tell": 11}}, "rev-vdW-DF2 against r²SCAN+rVV10": {"on_each_member's_sign": {"agree": 14, "disagree": 0}, "on_each_pair's_order": {"agree": 81, "disagree": 0, "too_close_to_tell": 10}, "mean_difference": 0.00286, "mean_absolute_difference_as_percent_of_the_mean_size": 14.7, "mean_absolute_difference_in_changes_between_members_as_percent_of_their_mean_size": 16.2}, "optB88-vdW against r²SCAN+rVV10": {"on_each_member's_sign": {"agree": 14, "disagree": 0}, "on_each_pair's_order": {"agree": 80, "disagree": 1, "too_close_to_tell": 10}, "mean_difference": 0.0721, "mean_absolute_difference_as_percent_of_the_mean_size": 22.8, "mean_absolute_difference_in_changes_between_members_as_percent_of_their_mean_size": 20.1}, "HSE06-D3(BJ) against r²SCAN+rVV10": {"on_each_member's_sign": {"agree": 4, "disagree": 0}, "on_each_pair's_order": {"agree": 4, "disagree": 0, "too_close_to_tell": 2}, "mean_difference": 0.0975, "mean_absolute_difference_as_percent_of_the_mean_size": 31.2, "mean_absolute_difference_in_changes_between_members_as_percent_of_their_mean_size": 59.7}, "ωB97M-V against r²SCAN+rVV10": {"on_each_member's_sign": {"agree": 2, "disagree": 0}, "on_each_pair's_order": {"agree": 0, "disagree": 0, "too_close_to_tell": 1}, "mean_difference": 0.1, "mean_absolute_difference_as_percent_of_the_mean_size": 55.6, "mean_absolute_difference_in_changes_between_members_as_percent_of_their_mean_size": null}}}]}